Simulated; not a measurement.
{"formula": "K3YAs2S8", "space_group": "C2/c", "property": "relaxed structure and formation energy", "method": {"name": "r²SCAN+rVV10", "program": "dft"}, "notes": ["A learned potential took the relaxation's first steps, and DFT finished it. No distortion of lower symmetry was looked for, except any that an order of spins or orbitals brings, so the crystal may be unstable against one.", "The hull is built from a list of measured and predicted phases of these elements, in the same method. Most of those were relaxed by a learned potential and then loosely by DFT, which in a few left the potential's cell as it was.", "In our tests the cohesive energies of 22 transition metals missed by 0.4 eV per atom on average, and a compound carries its elements' errors in proportion.", "A label such as K1 counts that element's sites, in the structure's order.", "Our list of phases has no other structure of this formula, so none was compared.", "The gap in r²SCAN+rVV10 is typically 20 to 30% too narrow, by our tests."], "values": {"formation_energy_eV_per_atom": -1.082, "energy_above_hull_meV_per_atom": 0, "cohesive_energy_eV_per_atom": 3.78, "band_gap_eV": 2.02, "gap_is_direct": false, "least_direct_gap_eV": 2.13, "density_g_per_cm3": 2.72, "volume_Å3_per_atom": 26.68, "magnetic_order": "none", "dimensions_of_bonding": 3, "is_polar": false, "nearest_neighbours_Å": {"As–S": 2.13, "Y–S": 2.77, "K–S": 3.12}, "neighbours": {"K1": "8 S (4 at 3.12 to 3.20 and 4 at 3.69 to 3.72 Å)", "K2 and K3": "8 S at 3.17 to 3.46 Å", "Y": "8 S at 2.77 to 3.07 Å", "As": "4 S (1 at 2.13 and 3 at 2.18 Å) [AsS₄ tetrahedron, angles 105 to 114°]", "S1 and S2": "1 As at 2.18 Å, 1 Y at 2.77 to 2.80 Å and 3 K at 3.21 to 3.69 Å", "S3": "1 As at 2.18 Å, 2 Y at 3.02 and 3.07 Å and 2 K at 3.36 and 3.72 Å", "S4": "1 As at 2.13 Å and 4 K at 3.12 to 3.25 Å"}, "shortest_distances_of_other_pairs_Å": {"K–As": 3.73}, "lowest_mixture_of_other_formulas": [{"formula": "KAsS3", "space_group": "P2_1", "share_of_atoms": 0.714, "formation_energy_eV_per_atom": -0.628, "structure_is_from": "Alexandria"}, {"formula": "KYS2", "space_group": "R-3m", "share_of_atoms": 0.286, "formation_energy_eV_per_atom": -2.206, "structure_is_from": "the Materials Project"}], "energy_above_that_mixture_meV_per_atom": -3}, "structure": {"cell": {"a": 10.32, "b": 18.526, "c": 8.739, "beta": 116.58}, "sites": [["K", "4a", 0, 0, 0], ["K", "4e", 0, 0.236, 0.25], ["K", "4e", 0, 0.4943, 0.25], ["Y", "4e", 0, 0.7435, 0.25], ["As", "8f", 0.2195, 0.3779, 0.1017], ["S", "8f", 0.0124, 0.356, 0.5208], ["S", "8f", 0.1794, 0.1759, 0.651], ["S", "8f", 0.2004, 0.1728, 0.0642], ["S", "8f", 0.2464, 0.0085, 0.8738]], "relaxed_in": "r²SCAN+rVV10", "before_relaxation": {"source": "a guess, made by putting other elements into another crystal's structure, and relaxing or resizing it with learned potentials", "space_group": "C2/c", "cell": {"a": 10.458, "b": 18.844, "c": 8.941, "beta": 117.63}, "sites": [["K", "4a", 0, 0, 0], ["K", "4e", 0, 0.2424, 0.25], ["K", "4e", 0, 0.4936, 0.25], ["Y", "4e", 0, 0.7444, 0.25], ["As", "8f", 0.2196, 0.3766, 0.0994], ["S", "8f", 0.012, 0.3556, 0.5287], ["S", "8f", 0.1819, 0.1772, 0.6576], ["S", "8f", 0.198, 0.173, 0.0579], ["S", "8f", 0.2464, 0.0114, 0.8751]]}}, "notes_on_the_results": {"notes": ["Through its 8 S, Y shares edges with 2 Y and 4 As. Through its 4 S, As shares edges with 2 Y. That count leaves out K.", "The formation energy is relative to bcc K, hcp Y (ferromagnetic in r²SCAN+rVV10, unlike the real metal; the moments lower that metal by about 40 meV per Y atom), grey As and orthorhombic S₈.", "No moments survive from a start with parallel spins.", "The band gap is indirect, from the zone-boundary point k = (0, 1, 0) to Γ. The least direct gap lies at the zone-boundary point k = (0, 1, 0). Here k is in the reciprocal axes of the conventional cell."], "on_the_method": {"known_error": "On compounds with a large volume per atom in our tests, it missed measured formation enthalpies by 0.06 eV per atom and volumes by 1.7% on average. Its competing phases and elements may have used any of our builds. Put on one zero, their energies agreed within 0.13 meV per atom in nine of ten, but about one magnetic run in fifty ended in another state."}}, "run_times": {"relaxation_and_ground_state": ["The learned potential PET-MAD, first guess at the structure, which DFT may not use (28 atoms): 15 s on 4 vCPUs (AMD EPYC).", "r²SCAN+rVV10 single point, 2 runs (28 atoms): 19 s (48 k-points) and 24 s (16 k-points, spin-polarised) on 16 vCPUs (Intel Xeon).", "r²SCAN+rVV10 relaxation (28 atoms, 16 k-points, 6 steps): 20 s on 16 vCPUs (Intel Xeon).", "r²SCAN+rVV10 single point with band energies, 2 runs (28 atoms, 16 k-points): 11 s (bands at 10 k-points) and 32 s (bands at 44 k-points) on 16 vCPUs (Intel Xeon).", "Together these used 29 vCPU-minutes."]}}